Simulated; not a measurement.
{"material": "amorphous Ti₀.₇Sn₀.₃O₂ on 4H-SiC", "family": "amorphous insulators on GaN and silicon carbide", "design": {"channel": "4H-SiC", "host": "Ti", "guest": "Sn", "share": 0.3, "nitrogen": 0}, "what": "one cell of amorphous Ti₀.₇Sn₀.₃O₂", "formula": "Sn11Ti25O72", "method": "Quenched from the melt with the learned potential PET-MAD, which also gave the vibrations, and relaxed with its cell in r²SCAN (our DFT code). The gap with vibrations is from one snapshot, so its difference from the gap at rest is noisy. A gap is at Γ. It passes over one filled level for every 20 anions, and up to as many empty ones that are spread over fewer than ten atoms. Our DFT code is version 0.2.0, and VASP is version 6.6.1, in our patched build r10. PET-MAD gives forces in two ways, as the gradient of its energy and by a quicker direct prediction, which needn't agree with it. This cell was quenched with the gradient, and the glasses in the method's own check against measurements with the direct forces. The optical permittivity is from r²SCAN in VASP.", "check_against_measurements": {"summary": "Barriers for holes were compared with 18 photoemission values from three groups, mostly of simple oxides on GaN. A change of insulator within one group's values was 0.63 eV off, against 1.03 eV for predicting no change, but among the metal oxides alone it was hardly better than predicting no change. Barriers for electrons failed the same check (1.6 eV off, no better than no change), and oxynitrides, the interface's own dipole and the other properties are unchecked.", "properties": {"barrier for holes": {"bar": "missed, with an error in a change of 0.63 eV, where 0.5 was allowed and predicting no change gives 1.03", "least_change_taken_as_resolved": "0.65 eV"}}, "failed": {"barrier for electrons": "an error in a change of 1.63 eV, against a bar of 0.50 and 1.60 for predicting no change"}}, "known_limit": "Against 12 measured cases on GaN and SiC, ten of this method's conduction edges were within about 0.8 eV, as often high as low. MgO's was about 3 eV too low, and that of an oxide of Al and Ti 1.5 eV too high. So a change in the barrier for electrons between insulators was no better than predicting none.", "caveats": ["By our own rule, a cell is partly crystallised if its cations' strongest Bragg peak is over half a perfect crystal's. Glassy ones have 0.15 to 0.4 of it, and some lie between.", "The hybrid's gaps of these glasses can miss those of real films by about 2 eV either way. Silica's is 9.9 eV against a measured 8.9 (Afanas'ev and Stesmans, 2000), and MgO's barriers on GaN are 2.3 eV for holes and 0.1 for electrons, against a measured 1.2 and 2.8 (Supardan and colleagues, 2019)."], "quench_ps": 15.0, "partly_crystallised": false, "density_g_cm3": 4.236, "optical_permittivity_zz": 4.541, "gap_ev": {"r2scan": 3.124, "hse06": 4.259, "dielectric_dependent_pbe0": 4.727, "dielectric_dependent_pbe0_with_vibrations": 4.359}, "cations": {"Sn": {"anions_around": 5.636, "median_bond_angstrom": 2.049}, "Ti": {"anions_around": 5.32, "median_bond_angstrom": 1.911}}, "largest_force_left_ev_angstrom": 0.056, "structure_from_learned_potential": {"lattice_angstrom": [[11.298, 0.0, 0.0], [0.0, 11.298, 0.0], [0.0, 0.0, 11.298]], "sites_fractional": [["O", 0.9687, 0.6895, 0.4853], ["Sn", 0.0778, 0.265, 0.1341], ["O", 0.292, 0.4796, 0.4122], ["O", 0.1152, 0.3081, 0.318], ["Ti", 0.8615, 0.7352, 0.1171], ["Sn", 0.7391, 0.1744, 0.1273], ["O", 0.4532, 0.9497, 0.854], ["O", 0.5953, 0.2173, 0.2251], ["Sn", 0.4775, 0.103, 0.9388], ["O", 0.947, 0.6171, 0.0318], ["O", 0.7738, 0.6031, 0.4476], ["O", 0.5476, 0.4567, 0.8372], ["Ti", 0.8344, 0.4652, 0.0655], ["O", 0.1011, 0.0823, 0.1468], ["O", 0.565, 0.8909, 0.3444], ["O", 0.5391, 0.9217, 0.6106], ["Ti", 0.1132, 0.4597, 0.4012], ["Ti", 0.5374, 0.3306, 0.707], ["O", 0.514, 0.2731, 0.5651], ["O", 0.1601, 0.8126, 0.2753], ["O", 0.2542, 0.2689, 0.5197], ["O", 0.1064, 0.9872, 0.9194], ["O", 0.9263, 0.7464, 0.2619], ["O", 0.3826, 0.6809, 0.2362], ["O", 0.8179, 0.553, 0.2054], ["Ti", 0.2595, 0.2149, 0.3708], ["Ti", 0.0866, 0.7877, 0.4195], ["O", 0.266, 0.0556, 0.3372], ["O", 0.1232, 0.474, 0.569], ["O", 0.563, 0.1846, 0.7866], ["O", 0.8034, 0.4836, 0.9039], ["O", 0.6487, 0.1088, 0.983], ["O", 0.884, 0.5793, 0.6899], ["Ti", 0.606, 0.7138, 0.0092], ["Ti", 0.8228, 0.8647, 0.8625], ["Ti", 0.525, 0.8514, 0.7575], ["O", 0.622, 0.099, 0.444], ["O", 0.0391, 0.9179, 0.4894], ["O", 0.3062, 0.1289, 0.8897], ["O", 0.7958, 0.2529, 0.8115], ["Ti", 0.5846, 0.253, 0.4107], ["O", 0.36, 0.3453, 0.7487], ["Ti", 0.1762, 0.0408, 0.7956], ["O", 0.0875, 0.7043, 0.7101], ["O", 0.1507, 0.2329, 0.7945], ["O", 0.5036, 0.802, 0.095], ["O", 0.0817, 0.5849, 0.3192], ["O", 0.1874, 0.6425, 0.0723], ["Ti", 0.0874, 0.5347, 0.0122], ["Sn", 0.3018, 0.4274, 0.5928], ["O", 0.3993, 0.7439, 0.7068], ["Ti", 0.2649, 0.0429, 0.176], ["Ti", 0.6297, 0.9485, 0.4839], ["Sn", 0.8993, 0.2671, 0.3878], ["O", 0.3697, 0.5429, 0.9303], ["O", 0.9454, 0.4363, 0.4081], ["Ti", 0.4307, 0.5891, 0.7804], ["Ti", 0.5555, 0.7672, 0.2507], ["O", 0.4211, 0.0895, 0.1127], ["Ti", 0.2553, 0.7566, 0.1639], ["O", 0.7677, 0.0728, 0.6579], ["O", 0.741, 0.3402, 0.0742], ["Ti", 0.8997, 0.5959, 0.3412], ["Ti", 0.4877, 0.457, 0.9909], ["O", 0.5513, 0.4301, 0.4028], ["O", 0.4158, 0.2543, 0.3408], ["O", 0.9594, 0.377, 0.7195], ["Ti", 0.7187, 0.1047, 0.8038], ["Sn", 0.6176, 0.5493, 0.5204], ["O", 0.8283, 0.0281, 0.1405], ["O", 0.5951, 0.5606, 0.0571], ["Sn", 0.9152, 0.0011, 0.5842], ["O", 0.9554, 0.1481, 0.4922], ["O", 0.439, 0.288, 0.9904], ["O", 0.885, 0.8426, 0.7113], ["Ti", 0.0529, 0.5507, 0.7049], ["Sn", 0.9723, 0.2222, 0.8046], ["O", 0.9056, 0.2362, 0.2171], ["Sn", 0.8243, 0.7225, 0.5873], ["Ti", 0.236, 0.7557, 0.6638], ["Ti", 0.4362, 0.2512, 0.1728], ["O", 0.9296, 0.8513, 0.0175], ["O", 0.993, 0.4189, 0.0989], ["O", 0.7584, 0.7402, 0.9498], ["O", 0.0906, 0.5142, 0.8559], ["Sn", 0.4306, 0.5248, 0.3112], ["O", 0.5384, 0.7039, 0.858], ["O", 0.6824, 0.4192, 0.6495], ["Ti", 0.8104, 0.4386, 0.7547], ["O", 0.4334, 0.4227, 0.1656], ["O", 0.2245, 0.9145, 0.7122], ["O", 0.4688, 0.5038, 0.623], ["O", 0.6548, 0.6872, 0.6293], ["Sn", 0.9705, 0.0226, 0.0342], ["O", 0.7334, 0.3026, 0.4149], ["O", 0.5457, 0.6494, 0.3765], ["O", 0.0227, 0.0749, 0.7129], ["O", 0.8575, 0.0286, 0.8825], ["O", 0.2654, 0.2238, 0.1848], ["O", 0.2783, 0.9027, 0.0998], ["O", 0.2191, 0.7489, 0.5079], ["Ti", 0.2713, 0.291, 0.8836], ["O", 0.6765, 0.917, 0.8165], ["O", 0.7862, 0.8871, 0.5031], ["O", 0.1865, 0.3578, 0.0079], ["O", 0.982, 0.2008, 0.9846], ["O", 0.6999, 0.7488, 0.1713], ["O", 0.2733, 0.5716, 0.7066]]}, "structure_after_r2scan": {"lattice_angstrom": [[11.58, -0.008, 0.048], [-0.008, 11.273, -0.061], [0.048, -0.061, 10.976]], "sites_fractional": [["O", 0.9666, 0.6828, 0.4933], ["Sn", 0.0782, 0.2639, 0.1359], ["O", 0.2936, 0.4855, 0.4139], ["O", 0.1271, 0.3127, 0.3161], ["Ti", 0.8618, 0.7309, 0.1213], ["Sn", 0.7343, 0.1726, 0.1273], ["O", 0.4543, 0.9507, 0.8527], ["O", 0.5917, 0.2232, 0.2195], ["Sn", 0.4758, 0.1053, 0.9351], ["O", 0.9514, 0.616, 0.0293], ["O", 0.7728, 0.5982, 0.4476], ["O", 0.5441, 0.4575, 0.8405], ["Ti", 0.8436, 0.4622, 0.0666], ["O", 0.1012, 0.0813, 0.1455], ["O", 0.5778, 0.8978, 0.3517], ["O", 0.5453, 0.931, 0.6102], ["Ti", 0.1182, 0.4607, 0.4011], ["Ti", 0.535, 0.3317, 0.7067], ["O", 0.5154, 0.2718, 0.5609], ["O", 0.1584, 0.8155, 0.2702], ["O", 0.2538, 0.2721, 0.524], ["O", 0.1022, 0.9807, 0.9213], ["O", 0.9303, 0.7436, 0.2686], ["O", 0.3819, 0.6854, 0.2335], ["O", 0.8209, 0.5545, 0.2052], ["Ti", 0.2626, 0.2137, 0.3715], ["Ti", 0.0806, 0.7826, 0.4139], ["O", 0.2643, 0.0531, 0.3369], ["O", 0.1259, 0.4762, 0.5728], ["O", 0.5664, 0.1854, 0.785], ["O", 0.8011, 0.48, 0.9044], ["O", 0.6446, 0.1082, 0.9818], ["O", 0.8763, 0.5791, 0.693], ["Ti", 0.6095, 0.7145, 0.0112], ["Ti", 0.8179, 0.8606, 0.8671], ["Ti", 0.5262, 0.8513, 0.7543], ["O", 0.6422, 0.1096, 0.4355], ["O", 0.0335, 0.9152, 0.4841], ["O", 0.3024, 0.1247, 0.8895], ["O", 0.8007, 0.2465, 0.8052], ["Ti", 0.5873, 0.258, 0.4039], ["O", 0.3607, 0.3426, 0.7488], ["Ti", 0.1721, 0.0376, 0.7961], ["O", 0.092, 0.7005, 0.716], ["O", 0.15, 0.2301, 0.7895], ["O", 0.5161, 0.8121, 0.0979], ["O", 0.0822, 0.587, 0.3198], ["O", 0.1872, 0.6435, 0.0655], ["Ti", 0.0883, 0.5339, 0.0093], ["Sn", 0.3021, 0.431, 0.5953], ["O", 0.4005, 0.7496, 0.7054], ["Ti", 0.2625, 0.04, 0.1714], ["Ti", 0.6452, 0.9617, 0.4907], ["Sn", 0.8912, 0.2692, 0.3958], ["O", 0.3701, 0.5516, 0.9325], ["O", 0.9524, 0.4349, 0.4115], ["Ti", 0.4332, 0.5947, 0.7802], ["Ti", 0.5626, 0.7737, 0.2562], ["O", 0.4211, 0.0868, 0.1122], ["Ti", 0.2562, 0.7568, 0.1601], ["O", 0.7581, 0.0594, 0.651], ["O", 0.7537, 0.3362, 0.0773], ["Ti", 0.9035, 0.5904, 0.3467], ["Ti", 0.4805, 0.4619, 0.9952], ["O", 0.549, 0.4339, 0.3949], ["O", 0.4163, 0.2485, 0.3433], ["O", 0.9531, 0.3752, 0.7066], ["Ti", 0.7192, 0.1022, 0.8052], ["Sn", 0.6164, 0.5497, 0.5184], ["O", 0.8264, 0.0318, 0.145], ["O", 0.5816, 0.5667, 0.0695], ["Sn", 0.9134, 0.9957, 0.5856], ["O", 0.9433, 0.1535, 0.507], ["O", 0.4342, 0.2869, 0.9875], ["O", 0.8834, 0.8404, 0.7124], ["Ti", 0.0396, 0.5524, 0.7004], ["Sn", 0.9756, 0.2245, 0.7967], ["O", 0.9159, 0.2332, 0.2238], ["Sn", 0.8184, 0.7214, 0.5874], ["Ti", 0.2359, 0.7527, 0.6638], ["Ti", 0.4317, 0.2492, 0.1714], ["O", 0.9223, 0.8529, 0.0237], ["O", 0.9971, 0.4188, 0.1007], ["O", 0.7617, 0.7299, 0.9518], ["O", 0.086, 0.5031, 0.8487], ["Sn", 0.4295, 0.5324, 0.3101], ["O", 0.5418, 0.7053, 0.8575], ["O", 0.6789, 0.4193, 0.6489], ["Ti", 0.8068, 0.4335, 0.7513], ["O", 0.4222, 0.4222, 0.1666], ["O", 0.2231, 0.9135, 0.7092], ["O", 0.4703, 0.5026, 0.6227], ["O", 0.6521, 0.6905, 0.6293], ["Sn", 0.9677, 0.0243, 0.0355], ["O", 0.7322, 0.3203, 0.4075], ["O", 0.5414, 0.6553, 0.3819], ["O", 0.0196, 0.0692, 0.7147], ["O", 0.8509, 0.0266, 0.8859], ["O", 0.2673, 0.2191, 0.1819], ["O", 0.2844, 0.8993, 0.0917], ["O", 0.2106, 0.745, 0.5049], ["Ti", 0.2694, 0.2863, 0.8822], ["O", 0.6756, 0.9108, 0.8222], ["O", 0.7907, 0.8823, 0.4967], ["O", 0.1862, 0.3572, 0.0087], ["O", 0.9836, 0.2006, 0.981], ["O", 0.7043, 0.7484, 0.1793], ["O", 0.2825, 0.5764, 0.7072]]}, "run_times": ["r²SCAN and HSE06 on the channel's crystal in our DFT code (8 atoms): 8 s on 16 vCPUs (Intel Xeon).", "melt and quench of the insulator on the channel with PET-MAD, 10 runs (279 atoms): 674 to 2,128 s each on 16 vCPUs (AMD EPYC, Intel Xeon).", "r²SCAN relaxation of the stack in our DFT code, 10 runs (375 atoms): 202 to 1,259 s each on 16 vCPUs (AMD EPYC, Intel Xeon).", "melt, quench and vibrations of the glass with PET-MAD, on its energy's gradient, 6 runs (108 atoms): 3,060 to 3,246 s each on 4 vCPUs (AMD EPYC).", "r²SCAN relaxation of the glass in our DFT code, 6 runs (108 atoms): 138 to 627 s each on 16 vCPUs (AMD EPYC, Intel Xeon).", "levels of the glass in our DFT code, once with HSE06 and twice with dielectric-dependent PBE0, 6 runs (108 atoms): 368 to 772 s each on 16 vCPUs (AMD EPYC, Intel Xeon)."]}